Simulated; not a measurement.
{"series": "Films of Ir (fcc) with diffuse faces", "what_changes": "the face and the current's direction", "about": "These values are gathered from the members' own records, and the series may have further members that aren't given here. A pair of members is compared in the methods that have both. The methods disagree on it if two put it in opposite orders, each by more than any stated margin, and it's otherwise too close to tell if one is within that margin. Signs are counted likewise. A percentage is null where the mean size is within the margin. Agreement between methods doesn't show that they're right.", "quantities": [{"quantity": "the resistivity at 10 nm and 295 K, in µΩ cm", "methods_and_checks": ["Plane-wave PAW DFT, on perfect crystals, each at its functional's own 0 K lattice. Each film or square line is a flawless single crystal at 295 K, with the bulk's bands, and with walls that are assumed to scatter every electron diffusely. Grain boundaries, liners, surface states and confinement are left out, so the narrowest widths only show that model's limit. It's solved in the relaxation-time approximation, in which each state takes the transport time of the nearest patch of the Fermi surface in the bulk's full Boltzmann solution for scattering by phonons. A mean is over 192 evenly spread orientations, as for long grains in series. This model passed its lab check on elemental metals' films. With diffuse faces the main method differed from 16 measured rises in resistivity of thin single-crystal films, of 6 elemental metals and nearly all from one laboratory, by 39% on average (12 too low), where our limit for passing is 50%, and gave about half of the one magnet's. It differed from 12 less certain values by a factor of 1.5 on average. An earlier study of this model missed a stricter limit on more films. Lines are unchecked. No compound has a firm check. The indices count a conventional cell whose a, b and c are 3.84, 3.84 and 3.84 Å."], "members": [{"member": "(001), with the current along [110]", "r²SCAN": 6.59, "PBEsol": 6.16, "RPBE": 6.98, "r²SCAN with spin–orbit coupling": 7.32}, {"member": "(001), with the current at right angles to [110]", "r²SCAN": 6.59, "PBEsol": 6.16, "RPBE": 6.98, "r²SCAN with spin–orbit coupling": 7.32}, {"member": "(110), with the current along [1-10]", "r²SCAN": 6.03, "PBEsol": 5.62, "RPBE": 6.41, "r²SCAN with spin–orbit coupling": 6.79}, {"member": "(110), with the current at right angles to [1-10]", "r²SCAN": 7.02, "PBEsol": 6.57, "RPBE": 7.38, "r²SCAN with spin–orbit coupling": 7.79}, {"member": "(111), with the current along [10-1]", "r²SCAN": 5.97, "PBEsol": 5.55, "RPBE": 6.35, "r²SCAN with spin–orbit coupling": 6.7}, {"member": "(111), with the current at right angles to [10-1]", "r²SCAN": 5.97, "PBEsol": 5.55, "RPBE": 6.35, "r²SCAN with spin–orbit coupling": 6.7}], "agreement": {"margin": 0.06, "all methods": {"on_each_member's_sign": {"agree": 6, "disagree": 0}, "on_each_pair's_order": {"agree": 11, "disagree": 0, "too_close_to_tell": 4}}, "PBEsol against r²SCAN": {"on_each_member's_sign": {"agree": 6, "disagree": 0}, "on_each_pair's_order": {"agree": 11, "disagree": 0, "too_close_to_tell": 4}, "mean_difference": -0.427, "mean_absolute_difference_as_percent_of_the_mean_size": 6.7, "mean_absolute_difference_in_changes_between_members_as_percent_of_their_mean_size": 3.1}, "RPBE against r²SCAN": {"on_each_member's_sign": {"agree": 6, "disagree": 0}, "on_each_pair's_order": {"agree": 11, "disagree": 0, "too_close_to_tell": 4}, "mean_difference": 0.38, "mean_absolute_difference_as_percent_of_the_mean_size": 6.0, "mean_absolute_difference_in_changes_between_members_as_percent_of_their_mean_size": 2.3}, "r²SCAN with spin–orbit coupling against r²SCAN": {"on_each_member's_sign": {"agree": 6, "disagree": 0}, "on_each_pair's_order": {"agree": 11, "disagree": 0, "too_close_to_tell": 4}, "mean_difference": 0.742, "mean_absolute_difference_as_percent_of_the_mean_size": 11.7, "mean_absolute_difference_in_changes_between_members_as_percent_of_their_mean_size": 3.8}}}]}